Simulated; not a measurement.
{"material": "amorphous Ga₂Sn₂O₇ on 4H-SiC", "family": "amorphous insulators on GaN and silicon carbide", "design": {"channel": "4H-SiC", "host": "Sn", "guest": "Ga", "share": 0.5, "nitrogen": 0}, "what": "one cell of amorphous Ga₂Sn₂O₇", "formula": "Ga22Sn22O77", "method": "Quenched from the melt with the learned potential PET-MAD, which also gave the vibrations, and relaxed with its cell in r²SCAN (our DFT code). The gap with vibrations is from one snapshot, so its difference from the gap at rest is noisy. A gap is at Γ. It passes over one filled level for every 20 anions, and up to as many empty ones that are spread over fewer than ten atoms. The optical permittivity is from r²SCAN in VASP.", "check_against_measurements": {"summary": "Barriers for holes were compared with 18 photoemission values from three groups, mostly of simple oxides on GaN. A change of insulator within one group's values was 0.63 eV off, against 1.03 eV for predicting no change, but among the metal oxides alone it was hardly better than predicting no change. Barriers for electrons failed the same check (1.6 eV off, no better than no change), and oxynitrides, the interface's own dipole and the other properties are unchecked.", "properties": {"barrier for holes": {"bar": "missed, with an error in a change of 0.63 eV, where 0.5 was allowed and predicting no change gives 1.03", "least_change_taken_as_resolved": "0.65 eV"}}, "failed": {"barrier for electrons": "an error in a change of 1.63 eV, against a bar of 0.50 and 1.60 for predicting no change"}}, "known_limit": "Against 12 measured cases on GaN and SiC, ten of this method's conduction edges were within about 0.8 eV, as often high as low. MgO's was about 3 eV too low, and that of an oxide of Al and Ti 1.5 eV too high. So a change in the barrier for electrons between insulators was no better than predicting none.", "caveats": ["By our own rule, a cell is partly crystallised if its cations' strongest Bragg peak is over half a perfect crystal's. Glassy ones have 0.15 to 0.4 of it, and some lie between.", "The hybrid's gaps of these glasses can miss those of real films by about 2 eV either way. Silica's is 9.9 eV against a measured 8.9 (Afanas'ev and Stesmans, 2000), and MgO's barriers on GaN are 2.3 eV for holes and 0.1 for electrons, against a measured 1.2 and 2.8 (Supardan and colleagues, 2019)."], "quench_ps": 13.8, "partly_crystallised": false, "density_g_cm3": 5.427, "optical_permittivity_zz": 3.677, "gap_ev": {"r2scan": 1.837, "hse06": 2.923, "dielectric_dependent_pbe0": 3.87, "dielectric_dependent_pbe0_with_vibrations": 3.674}, "cations": {"Ga": {"anions_around": 4.5, "median_bond_angstrom": 1.881}, "Sn": {"anions_around": 5.455, "median_bond_angstrom": 2.052}}, "largest_force_left_ev_angstrom": 0.015, "structure_from_learned_potential": {"lattice_angstrom": [[11.813, 0.0, 0.0], [0.0, 11.813, 0.0], [0.0, 0.0, 11.813]], "sites_fractional": [["O", 0.086, 0.8698, 0.951], ["Ga", 0.3672, 0.5412, 0.9255], ["Sn", 0.0155, 0.8371, 0.1027], ["Ga", 0.247, 0.8136, 0.971], ["Sn", 0.8385, 0.3943, 0.9372], ["O", 0.0401, 0.7493, 0.2508], ["O", 0.2958, 0.1943, 0.8994], ["O", 0.2409, 0.0416, 0.0552], ["O", 0.6756, 0.9848, 0.3025], ["Sn", 0.1818, 0.7199, 0.5217], ["O", 0.6938, 0.8792, 0.5849], ["Sn", 0.4849, 0.8101, 0.8678], ["O", 0.8418, 0.9694, 0.9115], ["O", 0.177, 0.568, 0.1081], ["Sn", 0.6688, 0.7023, 0.548], ["Ga", 0.6251, 0.448, 0.2139], ["O", 0.2064, 0.8249, 0.1314], ["Ga", 0.8196, 0.0127, 0.2297], ["O", 0.7289, 0.6677, 0.7053], ["Sn", 0.8378, 0.1614, 0.6369], ["O", 0.5883, 0.5918, 0.2411], ["O", 0.5052, 0.6862, 0.5662], ["O", 0.468, 0.8723, 0.7031], ["O", 0.6315, 0.1743, 0.9056], ["O", 0.4281, 0.3803, 0.894], ["O", 0.4194, 0.9704, 0.2295], ["Sn", 0.8955, 0.6401, 0.7501], ["O", 0.8965, 0.3247, 0.7941], ["Sn", 0.0663, 0.4553, 0.4022], ["O", 0.3163, 0.2039, 0.2449], ["O", 0.4119, 0.7914, 0.0228], ["O", 0.693, 0.0186, 0.089], ["Sn", 0.5532, 0.2998, 0.9693], ["O", 0.9059, 0.513, 0.6354], ["O", 0.136, 0.4129, 0.5522], ["O", 0.234, 0.4587, 0.8997], ["O", 0.444, 0.6283, 0.8092], ["O", 0.7732, 0.4672, 0.1181], ["Ga", 0.1554, 0.9412, 0.4449], ["Sn", 0.1065, 0.1317, 0.6712], ["O", 0.2225, 0.5011, 0.3099], ["O", 0.0519, 0.8348, 0.4885], ["Sn", 0.2027, 0.1798, 0.3684], ["Ga", 0.1446, 0.4253, 0.1789], ["Sn", 0.1073, 0.5659, 0.9464], ["O", 0.5414, 0.1677, 0.3466], ["Ga", 0.6463, 0.4049, 0.5893], ["Ga", 0.4673, 0.1812, 0.4901], ["Sn", 0.4174, 0.5711, 0.6454], ["O", 0.2386, 0.6703, 0.9182], ["O", 0.1104, 0.307, 0.3214], ["O", 0.7548, 0.0885, 0.4956], ["O", 0.7216, 0.3631, 0.309], ["Ga", 0.708, 0.0438, 0.9296], ["O", 0.9758, 0.6854, 0.0327], ["O", 0.5632, 0.2982, 0.5128], ["Sn", 0.6395, 0.5736, 0.835], ["Ga", 0.4741, 0.2499, 0.2301], ["O", 0.9095, 0.4168, 0.4262], ["O", 0.8067, 0.1671, 0.2714], ["O", 0.4747, 0.5496, 0.0348], ["O", 0.0963, 0.0595, 0.8321], ["Ga", 0.2886, 0.3832, 0.5487], ["Ga", 0.6842, 0.7091, 0.2677], ["O", 0.6888, 0.5291, 0.5006], ["Ga", 0.4833, 0.6759, 0.1213], ["Ga", 0.3548, 0.961, 0.6406], ["O", 0.1343, 0.0913, 0.5007], ["O", 0.8127, 0.562, 0.8772], ["O", 0.4717, 0.4025, 0.2655], ["O", 0.1907, 0.0142, 0.3085], ["O", 0.8439, 0.2594, 0.0358], ["O", 0.0122, 0.4871, 0.2382], ["Sn", 0.6059, 0.9798, 0.6878], ["O", 0.9397, 0.9751, 0.1425], ["Sn", 0.0184, 0.3925, 0.6939], ["Ga", 0.3867, 0.516, 0.3267], ["O", 0.0627, 0.6211, 0.4442], ["O", 0.5942, 0.9484, 0.8581], ["O", 0.0403, 0.5449, 0.7911], ["O", 0.2429, 0.772, 0.3726], ["O", 0.447, 0.2086, 0.0791], ["Ga", 0.2894, 0.3344, 0.8189], ["O", 0.8447, 0.6917, 0.4903], ["Ga", 0.7814, 0.2881, 0.1705], ["Ga", 0.275, 0.9602, 0.1845], ["O", 0.6191, 0.7179, 0.9144], ["Ga", 0.9445, 0.765, 0.3853], ["O", 0.4801, 0.0536, 0.5807], ["Ga", 0.2492, 0.0479, 0.8684], ["O", 0.9554, 0.0354, 0.6746], ["O", 0.7209, 0.0914, 0.7312], ["O", 0.259, 0.6363, 0.6376], ["O", 0.3813, 0.4929, 0.482], ["Sn", 0.2791, 0.2041, 0.0702], ["O", 0.3746, 0.6458, 0.2365], ["O", 0.9802, 0.4677, 0.0126], ["Sn", 0.2032, 0.6772, 0.2405], ["O", 0.254, 0.8846, 0.5561], ["O", 0.3497, 0.4089, 0.6864], ["O", 0.9713, 0.7862, 0.7474], ["O", 0.6647, 0.4166, 0.9082], ["Sn", 0.7045, 0.2275, 0.4078], ["O", 0.8686, 0.9063, 0.3597], ["O", 0.3201, 0.2402, 0.4835], ["O", 0.6544, 0.7835, 0.3983], ["Ga", 0.8451, 0.5341, 0.4914], ["O", 0.5726, 0.4836, 0.6995], ["O", 0.271, 0.0755, 0.704], ["Ga", 0.7346, 0.9279, 0.4386], ["O", 0.6185, 0.3094, 0.1316], ["O", 0.3168, 0.907, 0.8651], ["O", 0.1532, 0.2883, 0.7399], ["Sn", 0.9048, 0.5697, 0.1398], ["O", 0.7656, 0.302, 0.5654], ["Sn", 0.9745, 0.9361, 0.8241], ["Sn", 0.5709, 0.9496, 0.1773], ["O", 0.9864, 0.2415, 0.6047], ["O", 0.5981, 0.7857, 0.1576], ["O", 0.8341, 0.6796, 0.2496], ["O", 0.1634, 0.3168, 0.078]]}, "structure_after_r2scan": {"lattice_angstrom": [[11.794, 0.204, 0.025], [0.204, 11.584, 0.062], [0.025, 0.062, 12.047]], "sites_fractional": [["O", 0.084, 0.8728, 0.955], ["Ga", 0.3665, 0.5406, 0.9284], ["Sn", 0.0161, 0.8382, 0.1054], ["Ga", 0.2457, 0.8153, 0.9755], ["Sn", 0.8407, 0.396, 0.9412], ["O", 0.0375, 0.7512, 0.2546], ["O", 0.2987, 0.1923, 0.899], ["O", 0.2467, 0.0368, 0.0572], ["O", 0.6851, 0.9768, 0.2907], ["Sn", 0.1846, 0.7168, 0.5231], ["O", 0.6894, 0.8782, 0.5808], ["Sn", 0.4805, 0.815, 0.8696], ["O", 0.8394, 0.9738, 0.9125], ["O", 0.176, 0.5642, 0.1108], ["Sn", 0.6637, 0.7022, 0.548], ["Ga", 0.6217, 0.4489, 0.209], ["O", 0.2036, 0.8236, 0.1341], ["Ga", 0.8364, 0.0109, 0.2513], ["O", 0.7256, 0.6679, 0.7039], ["Sn", 0.8398, 0.1505, 0.6249], ["O", 0.5829, 0.5935, 0.2444], ["O", 0.5005, 0.6854, 0.5686], ["O", 0.47, 0.8718, 0.7039], ["O", 0.6313, 0.1832, 0.8859], ["O", 0.4309, 0.382, 0.8892], ["O", 0.4207, 0.9645, 0.2356], ["Sn", 0.8934, 0.6422, 0.7531], ["O", 0.9027, 0.33, 0.8018], ["Sn", 0.065, 0.4552, 0.4026], ["O", 0.3188, 0.202, 0.2421], ["O", 0.4088, 0.7937, 0.0241], ["O", 0.6653, 0.0392, 0.0756], ["Sn", 0.5562, 0.3018, 0.9695], ["O", 0.91, 0.5165, 0.6374], ["O", 0.1347, 0.4111, 0.5508], ["O", 0.2338, 0.4545, 0.9037], ["O", 0.4429, 0.6277, 0.8109], ["O", 0.7714, 0.4685, 0.1172], ["Ga", 0.161, 0.9378, 0.4415], ["Sn", 0.1089, 0.1295, 0.6666], ["O", 0.2212, 0.5005, 0.3127], ["O", 0.0551, 0.8382, 0.495], ["Sn", 0.2089, 0.1782, 0.3665], ["Ga", 0.1434, 0.4214, 0.1835], ["Sn", 0.106, 0.5644, 0.9514], ["O", 0.5467, 0.1667, 0.3433], ["Ga", 0.6455, 0.402, 0.5893], ["Ga", 0.4721, 0.1824, 0.4832], ["Sn", 0.4174, 0.569, 0.6501], ["O", 0.2369, 0.6692, 0.9244], ["O", 0.1109, 0.3066, 0.3202], ["O", 0.7552, 0.0854, 0.4874], ["O", 0.722, 0.3665, 0.3041], ["Ga", 0.7006, 0.0469, 0.9256], ["O", 0.9749, 0.6878, 0.0373], ["O", 0.5637, 0.3016, 0.5068], ["Sn", 0.6387, 0.5747, 0.8321], ["Ga", 0.4746, 0.2486, 0.2265], ["O", 0.9101, 0.4148, 0.4285], ["O", 0.8145, 0.1683, 0.2755], ["O", 0.4708, 0.5472, 0.0394], ["O", 0.0984, 0.0594, 0.8268], ["Ga", 0.2883, 0.3847, 0.5483], ["Ga", 0.6793, 0.7102, 0.2679], ["O", 0.6888, 0.5285, 0.5041], ["Ga", 0.4799, 0.6765, 0.1236], ["Ga", 0.3602, 0.9597, 0.6309], ["O", 0.1406, 0.0921, 0.4988], ["O", 0.8113, 0.5664, 0.8781], ["O", 0.471, 0.4017, 0.2658], ["O", 0.191, 0.0132, 0.3072], ["O", 0.8433, 0.2556, 0.0355], ["O", 0.011, 0.491, 0.2414], ["Sn", 0.6052, 0.9796, 0.6874], ["O", 0.9371, 0.979, 0.1442], ["Sn", 0.0203, 0.3927, 0.6997], ["Ga", 0.3861, 0.5169, 0.3301], ["O", 0.0612, 0.6237, 0.4467], ["O", 0.5906, 0.9524, 0.8537], ["O", 0.04, 0.5458, 0.7973], ["O", 0.2379, 0.7693, 0.3738], ["O", 0.4477, 0.2129, 0.0769], ["Ga", 0.2928, 0.3344, 0.8169], ["O", 0.8419, 0.6927, 0.4895], ["Ga", 0.7825, 0.2853, 0.1685], ["Ga", 0.2781, 0.9563, 0.1866], ["O", 0.616, 0.7194, 0.9124], ["Ga", 0.9524, 0.7619, 0.3959], ["O", 0.4831, 0.0545, 0.5766], ["Ga", 0.2521, 0.0493, 0.8588], ["O", 0.9612, 0.0286, 0.6717], ["O", 0.7237, 0.0866, 0.7208], ["O", 0.2563, 0.6347, 0.6439], ["O", 0.3772, 0.4978, 0.4833], ["Sn", 0.2811, 0.201, 0.0674], ["O", 0.3705, 0.6469, 0.237], ["O", 0.9794, 0.4672, 0.0174], ["Sn", 0.1992, 0.6745, 0.2418], ["O", 0.263, 0.8815, 0.5502], ["O", 0.3515, 0.4042, 0.6836], ["O", 0.9663, 0.789, 0.7536], ["O", 0.6658, 0.4213, 0.9137], ["Sn", 0.706, 0.2324, 0.4044], ["O", 0.8737, 0.907, 0.3718], ["O", 0.3236, 0.242, 0.4772], ["O", 0.6482, 0.7832, 0.3981], ["Ga", 0.8451, 0.5329, 0.4968], ["O", 0.5746, 0.4796, 0.7011], ["O", 0.2743, 0.0736, 0.6997], ["Ga", 0.7286, 0.9236, 0.4349], ["O", 0.6195, 0.3076, 0.1301], ["O", 0.3154, 0.9033, 0.8648], ["O", 0.1579, 0.2867, 0.7376], ["Sn", 0.9008, 0.5709, 0.1411], ["O", 0.7671, 0.2985, 0.5614], ["Sn", 0.9746, 0.94, 0.828], ["Sn", 0.5711, 0.9538, 0.1732], ["O", 0.9845, 0.2418, 0.6104], ["O", 0.5965, 0.7861, 0.1542], ["O", 0.829, 0.6832, 0.2459], ["O", 0.1591, 0.312, 0.0823]]}, "run_times": ["r²SCAN and HSE06 on the channel's crystal in our DFT code (8 atoms): 8 s on 16 vCPUs (Intel Xeon).", "melt, quench and vibrations of the glass with PET-MAD, 6 runs (121 atoms): 1,995 to 3,324 s each on 4 vCPUs (AMD EPYC).", "r²SCAN relaxation of the glass in our DFT code, 6 runs (121 atoms): 168 to 764 s each on 16 vCPUs (AMD EPYC, Intel Xeon).", "levels of the glass in our DFT code, once with HSE06 and twice with dielectric-dependent PBE0, 6 runs (121 atoms): 390 to 684 s each on 16 vCPUs (AMD EPYC, Intel Xeon).", "melt and quench of the insulator on the channel with PET-MAD, 10 runs (290 atoms): 951 to 1,818 s each on 16 vCPUs (AMD EPYC, Intel Xeon).", "r²SCAN relaxation of the stack in our DFT code, 10 runs (386 atoms): 301 to 1,641 s each on 16 vCPUs (AMD EPYC, Intel Xeon)."]}